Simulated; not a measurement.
{"material": "TiRh₃ on Si(001)", "family": "metallic compounds on silicon and germanium", "design": {"semiconductor": "Si", "face": "(001)", "contact": "TiRh3"}, "name": "TiRh₃ on Si(001)", "semiconductor": "Si", "semiconductor_face": "(001)", "contact": "TiRh3", "contact_structure": "relaxed from COD 1537861", "contact_space_group": "Pm-3m", "spin": "none, so any magnetic order is left out", "terminating_element": null, "segregated_element": null, "method": "Periodic cells of alternating semiconductor and contact, each with two interfaces and its own orientation of the contact, which takes the strain. The learned potential PET-MAD chose each cell's endings and arrangement. Our DFT code then relaxed all but the semiconductor's middle in r²SCAN (PAW, 480 eV). A barrier joins r²SCAN's Fermi level to the bulk's HSE06 band edges through the electrostatic potential in that middle, with spin–orbit coupling in the valence edge. It and the interface energy are means of the cell's two interfaces. The interface energy is against the bulk semiconductor and the strained contact, whose strain energy is the learned potential's, at the chemical potentials given, and against the pure element for any added atoms. A relaxation has settled once its forces are under 0.12 eV/Å and the next step promises under 0.03 eV, or once they are under 0.35 eV/Å and two steps have gained under 0.03 eV.", "check_against_measurements": {"summary": "This method failed its comparison with measurements on such contacts. Against published barriers of 12 compound contacts on Si and Ge, half of them sputtered nitrides and most with one reading, it was 0.30 eV off (root mean square). The difference between two contacts was 0.36 eV off, which is worse than the 0.26 eV of predicting none, and had the right sign in only 7 of 18 pairs that differ by 0.2 eV or more. Three of the nitrides, including the worst miss, had an amorphous layer at the interface, which the calculation lacks, but it fails without them too. SiGe and interface energies are unchecked. So these values are this method's, and aren't known to be a real contact's.", "properties": {}}, "notes": ["every interface is clean and at 0 K; the search lets the outer 3 to 4 Å of each crystal mix, which for a reactive metal can take up most or all of the contact, as that may be only 11 Å thick", "the search is short and can miss the lowest arrangement, and the barriers have no image lowering or band bending", "the k-mesh is shifted to leave out the zone's centre, so states at a band's very edge aren't sampled; a negative barrier means that the Fermi level lies in the band, and its size is rough", "VASP supplied the band edges' small steps from the k-mesh to the true extrema, and the spin–orbit shift"], "caution": "Some of these results are doubtful; see the notes after them.", "electron_barrier_eV": 0.73, "hole_barrier_eV": 0.39, "hse06_band_gap_eV": 1.12, "interface_energy_J_per_m2": -0.89, "values_are": "means over the cells", "cells_without_a_result": 0, "barrier_standard_error_eV": 0.1, "barrier_standard_error_is": "from the 0.14 eV by which such a contact's cells usually scatter", "chemical_potentials_against_the_elements_eV": {"Si": 0.0, "Ti": -1.35, "Rh": -0.45}, "cells": [{"contact_face": "(100)", "contact_strains_percent": [0.7, 0.7], "area_angstrom2": 74.0, "formula": "Rh53Si93Ti15", "electron_barrier_eV": 0.8, "hole_barrier_eV": 0.32, "interface_energy_J_per_m2": -0.99, "rough_electron_barriers_at_the_semiconductors_upper_and_lower_faces_from_the_field_in_its_middle_eV": [0.74, 0.86], "depth_of_the_deepest_atom_whose_bonding_differs_from_the_bulks_angstrom": 4.0, "k_mesh": [4, 4, 1], "largest_force_eV_per_angstrom": 0.036, "relaxation_settled": true, "thickest_mixed_layer_angstrom": 3.3, "contact_atoms": 68, "contact_atoms_over_3.6_angstrom_from_the_semiconductors": 24, "structure_from_the_learned_potential": {"lattice_angstrom": [[3.846, 7.693, 0.0], [-7.693, 3.846, 0.0], [4.742, 0.524, 37.056]], "species": ["Ti", "Ti", "Ti", "Ti", "Rh", "Rh", "Rh", "Ti", "Rh", "Rh", "Si", "Si", "Si", "Si", "Rh", "Rh", "Rh", "Rh", "Rh", "Rh", "Si", "Si", "Rh", "Si", "Rh", "Si", "Rh", "Si", "Si", "Si", "Rh", "Si", "Si", "Si", "Si", "Si", "Si", "Si", "Si", "Si", "Si", "Si", "Si", "Si", "Si", "Si", "Si", "Si", "Si", "Si", "Si", "Si", "Si", "Si", "Si", "Si", "Si", "Si", "Si", "Si", "Si", "Si", "Si", "Si", "Si", "Si", "Si", "Si", "Si", "Si", "Si", "Si", "Si", "Si", "Si", "Si", "Si", "Si", "Si", "Si", "Si", "Si", "Si", "Si", "Si", "Si", "Si", "Si", "Si", "Si", "Si", "Si", "Si", "Si", "Si", "Si", "Si", "Si", "Si", "Si", "Si", "Si", "Si", "Si", "Si", "Si", "Rh", "Rh", "Si", "Rh", "Rh", "Si", "Rh", "Rh", "Rh", "Rh", "Si", "Si", "Si", "Si", "Si", "Rh", "Rh", "Rh", "Rh", "Rh", "Ti", "Ti", "Ti", "Ti", "Ti", "Rh", "Rh", "Rh", "Rh", "Rh", "Rh", "Rh", "Rh", "Rh", "Rh", "Ti", "Ti", "Ti", "Ti", "Ti", "Rh", "Rh", "Rh", "Rh", "Rh", "Rh", "Rh", "Rh", "Rh", "Rh", "Rh", "Rh", "Rh", "Rh", "Rh"], "cartesian_positions_angstrom": [[-3.188, 6.444, -14.951], [0.148, 8.941, -14.844], [-0.89, 3.275, -14.834], [2.269, 5.827, -14.808], [-3.536, 3.878, -14.694], [-2.772, 9.056, -14.674], [-0.587, 5.951, -14.619], [-6.218, 4.211, -14.605], [-5.811, 7.026, -14.579], [-1.193, 0.666, -14.504], [-1.402, 7.798, -13.196], [0.734, 4.57, -12.975], [-2.076, 4.888, -12.914], [-4.167, 7.953, -12.923], [-5.035, 2.564, -12.763], [-2.343, 2.475, -12.692], [0.305, 2.16, -12.554], [-4.053, 10.321, -12.567], [-4.393, 5.606, -12.543], [0.761, 6.94, -12.47], [-6.251, 4.231, -11.648], [2.46, 8.275, -11.544], [-2.089, 6.837, -11.21], [-2.561, 9.163, -11.084], [-0.593, 4.453, -11.068], [-3.617, 3.511, -11.038], [-0.043, 8.906, -10.462], [0.286, 6.488, -10.158], [-3.951, 5.657, -10.164], [-0.049, 2.259, -10.16], [-3.556, 10.842, -9.786], [-2.099, 1.779, -8.954], [-1.863, 5.73, -8.919], [2.169, 5.886, -8.852], [-1.675, 9.536, -8.814], [-5.83, 5.844, -8.79], [-1.962, 3.774, -7.59], [-5.813, 3.844, -7.545], [1.949, 3.952, -7.496], [-1.903, 7.632, -7.456], [1.958, 7.699, -7.413], [0.004, 7.685, -6.094], [-3.848, 3.846, -6.155], [-3.841, 7.69, -6.116], [-7.666, 3.85, -6.093], [-0.024, 3.851, -6.173], [0.0, 9.616, -4.76], [-3.846, 5.77, -4.76], [-3.846, 9.616, -4.76], [0.0, 1.923, -4.76], [0.0, 5.77, -4.76], [1.923, 5.77, -3.4], [-1.923, 1.923, -3.4], [-1.923, 5.77, -3.4], [-1.923, 9.616, -3.4], [-5.77, 5.77, -3.4], [1.923, 7.693, -2.04], [-1.923, 3.846, -2.04], [-1.923, 7.693, -2.04], [-5.77, 3.846, -2.04], [-5.77, 7.693, -2.04], [-3.846, 7.693, -0.68], [-7.693, 3.846, -0.68], [0.0, 3.846, -0.68], [0.0, 7.693, -0.68], [-3.846, 3.846, -0.68], [-3.846, 9.616, 0.68], [0.0, 1.923, 0.68], [0.0, 5.77, 0.68], [0.0, 9.616, 0.68], [-3.846, 5.77, 0.68], [-1.923, 5.77, 2.04], [-1.923, 9.616, 2.04], [-5.77, 5.77, 2.04], [1.923, 5.77, 2.04], [-1.923, 1.923, 2.04], [-1.923, 7.693, 3.4], [-5.77, 3.846, 3.4], [-5.77, 7.693, 3.4], [1.923, 7.693, 3.4], [-1.923, 3.846, 3.4], [0.0, 3.846, 4.76], [0.0, 7.693, 4.76], [-3.846, 3.846, 4.76], [-3.846, 7.693, 4.76], [-3.846, 11.539, 4.76], [-0.02, 5.78, 6.097], [0.036, 9.609, 6.133], [-3.877, 5.768, 6.14], [-3.834, 9.62, 6.106], [0.002, 1.912, 6.158], [1.909, 5.803, 7.417], [-1.931, 5.783, 7.461], [-1.898, 9.633, 7.458], [-5.782, 5.752, 7.563], [-1.907, 1.886, 7.552], [1.892, 3.924, 8.798], [-1.931, 3.884, 8.847], [-5.754, 3.781, 8.94], [-1.895, 7.712, 8.855], [1.976, 7.617, 8.906], [-0.015, 4.028, 10.19], [-3.874, 7.803, 10.108], [-3.752, 4.152, 10.336], [-3.801, 11.104, 10.365], [0.014, 7.671, 10.248], [-1.26, 5.842, 11.116], [-1.415, 10.058, 11.029], [-6.639, 5.814, 11.245], [-4.275, 6.15, 11.711], [-4.05, 9.206, 11.962], [-2.0, 1.868, 12.157], [-0.293, 3.445, 12.551], [-0.251, 0.459, 12.538], [-3.175, 3.745, 12.619], [0.182, 8.108, 12.517], [-5.676, 7.752, 12.719], [-5.571, 3.908, 12.903], [0.054, 5.807, 13.08], [-2.038, 8.862, 13.029], [-2.518, 6.035, 13.191], [-1.857, 1.955, 14.555], [-3.154, 10.427, 14.58], [-4.31, 5.169, 14.62], [-1.195, 7.273, 14.694], [1.164, 4.425, 14.761], [1.741, 7.052, 14.785], [0.791, 1.72, 14.788], [-3.872, 7.843, 14.85], [-4.396, 2.409, 14.903], [-1.509, 4.519, 14.996], [-3.041, 3.526, 16.663], [-5.345, 6.638, 16.624], [0.038, 5.878, 16.669], [-2.232, 8.924, 16.604], [-0.67, 0.465, 16.546], [-0.329, 3.128, 16.645], [-2.682, 6.231, 16.632], [-4.923, 9.349, 16.596], [0.481, 8.509, 16.583], [-5.701, 3.943, 16.626], [-1.479, 4.724, 18.535], [-3.749, 7.785, 18.524], [1.603, 7.024, 18.568], [-4.581, 2.387, 18.56], [-6.876, 5.457, 18.567], [-1.859, 1.999, 18.542], [-4.175, 5.076, 18.562], [1.2, 4.316, 18.53], [-1.118, 7.4, 18.547], [-3.383, 10.483, 18.529], [-2.994, 3.556, 20.488], [-5.315, 6.634, 20.421], [0.01, 5.858, 20.463], [-2.259, 8.928, 20.463], [-0.683, 0.467, 20.453], [-0.332, 3.174, 20.472], [-2.628, 6.22, 20.511], [-4.948, 9.311, 20.39], [0.428, 8.558, 20.43], [-5.701, 3.928, 20.499]]}, "structure_relaxed_in_r2scan": {"lattice_angstrom": [[3.846, 7.693, 0.0], [-7.693, 3.846, 0.0], [4.72, 0.544, 37.022]], "species": ["Ti", "Ti", "Ti", "Ti", "Rh", "Rh", "Rh", "Ti", "Rh", "Rh", "Si", "Si", "Si", "Si", "Rh", "Rh", "Rh", "Rh", "Rh", "Rh", "Si", "Si", "Rh", "Si", "Rh", "Si", "Rh", "Si", "Si", "Si", "Rh", "Si", "Si", "Si", "Si", "Si", "Si", "Si", "Si", "Si", "Si", "Si", "Si", "Si", "Si", "Si", "Si", "Si", "Si", "Si", "Si", "Si", "Si", "Si", "Si", "Si", "Si", "Si", "Si", "Si", "Si", "Si", "Si", "Si", "Si", "Si", "Si", "Si", "Si", "Si", "Si", "Si", "Si", "Si", "Si", "Si", "Si", "Si", "Si", "Si", "Si", "Si", "Si", "Si", "Si", "Si", "Si", "Si", "Si", "Si", "Si", "Si", "Si", "Si", "Si", "Si", "Si", "Si", "Si", "Si", "Si", "Si", "Si", "Si", "Si", "Si", "Rh", "Rh", "Si", "Rh", "Rh", "Si", "Rh", "Rh", "Rh", "Rh", "Si", "Si", "Si", "Si", "Si", "Rh", "Rh", "Rh", "Rh", "Rh", "Ti", "Ti", "Ti", "Ti", "Ti", "Rh", "Rh", "Rh", "Rh", "Rh", "Rh", "Rh", "Rh", "Rh", "Rh", "Ti", "Ti", "Ti", "Ti", "Ti", "Rh", "Rh", "Rh", "Rh", "Rh", "Rh", "Rh", "Rh", "Rh", "Rh", "Rh", "Rh", "Rh", "Rh", "Rh"], "cartesian_positions_angstrom": [[-3.13, 6.422, -14.923], [0.14, 8.898, -14.825], [-0.838, 3.279, -14.831], [2.324, 5.78, -14.821], [-3.489, 3.838, -14.653], [-2.723, 9.034, -14.651], [-0.545, 5.967, -14.598], [-6.175, 4.167, -14.638], [-5.785, 6.978, -14.562], [-1.176, 0.647, -14.496], [-1.347, 7.778, -13.095], [0.78, 4.617, -12.981], [-2.069, 4.834, -12.878], [-4.116, 7.907, -12.905], [-4.993, 2.54, -12.747], [-2.315, 2.393, -12.677], [0.335, 2.187, -12.504], [-3.967, 10.311, -12.584], [-4.391, 5.563, -12.558], [0.91, 6.995, -12.536], [-6.206, 4.23, -11.699], [2.58, 8.233, -11.498], [-2.164, 6.813, -11.171], [-2.576, 9.134, -11.059], [-0.536, 4.496, -11.052], [-3.571, 3.45, -11.01], [-0.054, 8.862, -10.46], [0.323, 6.498, -10.176], [-3.94, 5.58, -10.14], [-0.13, 2.273, -10.11], [-3.46, 10.928, -9.817], [-2.174, 1.807, -8.894], [-1.827, 5.751, -8.923], [2.214, 5.924, -8.867], [-1.653, 9.508, -8.81], [-5.846, 5.85, -8.808], [-1.984, 3.797, -7.581], [-5.832, 3.833, -7.549], [1.957, 3.966, -7.509], [-1.9, 7.631, -7.45], [1.939, 7.711, -7.396], [-0.002, 7.688, -6.083], [-3.863, 3.86, -6.154], [-3.843, 7.688, -6.113], [-7.678, 3.847, -6.085], [-0.025, 3.856, -6.18], [0.0, 9.616, -4.76], [-3.846, 5.77, -4.76], [-3.846, 9.616, -4.76], [0.0, 1.923, -4.76], [0.0, 5.77, -4.76], [1.923, 5.77, -3.4], [-1.923, 1.923, -3.4], [-1.923, 5.77, -3.4], [-1.923, 9.616, -3.4], [-5.77, 5.77, -3.4], [1.923, 7.693, -2.04], [-1.923, 3.846, -2.04], [-1.923, 7.693, -2.04], [-5.77, 3.846, -2.04], [-5.77, 7.693, -2.04], [-3.846, 7.693, -0.68], [-7.693, 3.846, -0.68], [0.0, 3.846, -0.68], [0.0, 7.693, -0.68], [-3.846, 3.846, -0.68], [-3.846, 9.616, 0.68], [0.0, 1.923, 0.68], [0.0, 5.77, 0.68], [0.0, 9.616, 0.68], [-3.846, 5.77, 0.68], [-1.923, 5.77, 2.04], [-1.923, 9.616, 2.04], [-5.77, 5.77, 2.04], [1.923, 5.77, 2.04], [-1.923, 1.923, 2.04], [-1.923, 7.693, 3.4], [-5.77, 3.846, 3.4], [-5.77, 7.693, 3.4], [1.923, 7.693, 3.4], [-1.923, 3.846, 3.4], [0.0, 3.846, 4.76], [0.0, 7.693, 4.76], [-3.846, 3.846, 4.76], [-3.846, 7.693, 4.76], [-3.846, 11.539, 4.76], [-0.043, 5.779, 6.113], [0.037, 9.61, 6.11], [-3.854, 5.777, 6.127], [-3.846, 9.618, 6.089], [0.027, 1.93, 6.158], [1.903, 5.798, 7.408], [-1.956, 5.785, 7.511], [-1.908, 9.632, 7.408], [-5.737, 5.844, 7.544], [-1.906, 1.914, 7.521], [1.969, 3.987, 8.881], [-1.943, 3.854, 8.888], [-5.746, 3.825, 8.809], [-1.908, 7.768, 8.87], [1.937, 7.639, 8.857], [0.014, 4.004, 10.227], [-3.796, 8.1, 10.252], [-3.881, 3.944, 10.3], [-3.808, 11.354, 10.206], [-0.001, 7.602, 10.214], [-1.212, 5.784, 11.126], [-1.906, 10.07, 11.067], [-6.605, 5.779, 11.088], [-4.148, 6.082, 11.376], [-4.325, 8.896, 12.463], [-1.921, 1.808, 12.193], [-0.191, 3.299, 12.594], [-0.216, 0.312, 12.478], [-3.253, 3.635, 12.598], [0.115, 8.197, 12.452], [-5.482, 6.897, 13.106], [-5.61, 3.815, 13.029], [0.096, 5.806, 13.026], [-2.13, 8.845, 13.085], [-2.605, 6.012, 13.107], [-1.849, 1.976, 14.59], [-3.235, 10.413, 14.668], [-4.339, 5.205, 14.601], [-1.195, 7.244, 14.648], [1.241, 4.494, 14.654], [1.761, 7.055, 14.759], [0.738, 1.621, 14.89], [-3.794, 7.828, 14.999], [-4.403, 2.34, 14.943], [-1.477, 4.529, 14.949], [-3.027, 3.528, 16.629], [-5.337, 6.635, 16.638], [0.068, 5.858, 16.648], [-2.198, 8.911, 16.64], [-0.679, 0.463, 16.606], [-0.302, 3.162, 16.619], [-2.649, 6.203, 16.635], [-4.923, 9.355, 16.624], [0.483, 8.487, 16.584], [-5.684, 3.935, 16.623], [-1.454, 4.716, 18.544], [-3.755, 7.774, 18.538], [1.607, 7.009, 18.574], [-4.549, 2.384, 18.564], [-6.855, 5.449, 18.557], [-1.84, 2.015, 18.537], [-4.158, 5.065, 18.552], [1.211, 4.313, 18.531], [-1.084, 7.378, 18.539], [-3.364, 10.476, 18.541], [-2.986, 3.555, 20.474], [-5.297, 6.615, 20.434], [0.033, 5.852, 20.474], [-2.245, 8.924, 20.457], [-0.68, 0.456, 20.428], [-0.316, 3.168, 20.462], [-2.604, 6.226, 20.495], [-4.934, 9.304, 20.409], [0.443, 8.555, 20.433], [-5.693, 3.925, 20.507]]}}, {"contact_face": "(100)", "contact_strains_percent": [0.7, 0.7], "area_angstrom2": 59.2, "formula": "Rh47Si70Ti12", "electron_barrier_eV": 0.66, "hole_barrier_eV": 0.46, "interface_energy_J_per_m2": -0.79, "rough_electron_barriers_at_the_semiconductors_upper_and_lower_faces_from_the_field_in_its_middle_eV": [0.48, 0.85], "depth_of_the_deepest_atom_whose_bonding_differs_from_the_bulks_angstrom": 4.3, "k_mesh": [4, 4, 1], "largest_force_eV_per_angstrom": 0.066, "relaxation_settled": true, "thickest_mixed_layer_angstrom": 3.7, "contact_atoms": 59, "contact_atoms_over_3.6_angstrom_from_the_semiconductors": 25, "structure_from_the_learned_potential": {"lattice_angstrom": [[7.693, 0.0, 0.0], [0.0, 7.693, 0.0], [0.147, 0.066, 36.416]], "species": ["Si", "Rh", "Rh", "Rh", "Rh", "Rh", "Rh", "Rh", "Si", "Si", "Si", "Si", "Si", "Si", "Rh", "Rh", "Rh", "Rh", "Si", "Si", "Si", "Si", "Si", "Si", "Si", "Si", "Si", "Si", "Si", "Si", "Si", "Si", "Si", "Si", "Si", "Si", "Si", "Si", "Si", "Si", "Si", "Si", "Si", "Si", "Si", "Si", "Si", "Si", "Si", "Si", "Si", "Si", "Si", "Si", "Si", "Si", "Si", "Si", "Si", "Si", "Si", "Si", "Si", "Si", "Si", "Si", "Si", "Si", "Si", "Si", "Si", "Si", "Si", "Si", "Si", "Rh", "Si", "Si", "Si", "Si", "Si", "Rh", "Rh", "Rh", "Rh", "Rh", "Rh", "Si", "Rh", "Rh", "Rh", "Rh", "Rh", "Ti", "Ti", "Ti", "Ti", "Rh", "Rh", "Rh", "Rh", "Rh", "Rh", "Rh", "Rh", "Ti", "Ti", "Ti", "Ti", "Rh", "Rh", "Rh", "Rh", "Rh", "Rh", "Rh", "Rh", "Rh", "Rh", "Rh", "Rh", "Ti", "Ti", "Ti", "Ti", "Rh", "Rh", "Rh", "Rh"], "cartesian_positions_angstrom": [[3.647, 3.845, -14.692], [7.656, 0.007, -14.611], [7.498, 3.847, -14.469], [3.594, 0.003, -14.426], [5.455, 5.564, -14.397], [5.466, 2.119, -14.405], [1.906, 2.173, -13.984], [1.904, 5.526, -13.992], [5.765, -0.005, -13.402], [1.498, 0.002, -12.959], [5.874, 3.847, -12.668], [3.837, 6.101, -12.662], [3.855, 1.616, -12.673], [1.013, 3.85, -12.374], [7.306, 1.85, -12.366], [7.308, 5.848, -12.372], [3.44, 3.854, -11.989], [5.047, 7.705, -11.233], [-0.144, 0.004, -10.871], [3.864, 5.585, -10.263], [3.866, 2.126, -10.266], [0.027, 2.55, -10.117], [0.025, 5.152, -10.121], [5.776, 2.025, -8.862], [5.777, 5.68, -8.864], [1.949, 1.953, -8.888], [1.945, 5.749, -8.889], [5.768, 7.698, -7.574], [1.902, 7.697, -7.546], [1.978, 3.851, -7.472], [5.739, 3.852, -7.386], [3.838, 3.847, -6.065], [3.842, 0.0, -6.168], [0.026, 3.847, -6.12], [-0.014, 0.001, -6.159], [3.846, 5.77, -4.76], [3.846, 1.923, -4.76], [0.0, 5.77, -4.76], [0.0, 1.923, -4.76], [5.77, 1.923, -3.4], [5.77, 5.77, -3.4], [1.923, 1.923, -3.4], [1.923, 5.77, -3.4], [5.77, 3.846, -2.04], [5.77, 7.693, -2.04], [1.923, 3.846, -2.04], [1.923, 7.693, -2.04], [0.0, 0.0, -0.68], [0.0, 3.846, -0.68], [3.846, 0.0, -0.68], [3.846, 3.846, -0.68], [0.0, 1.923, 0.68], [0.0, 5.77, 0.68], [3.846, 1.923, 0.68], [3.846, 5.77, 0.68], [1.923, 5.77, 2.04], [1.923, 1.923, 2.04], [5.77, 5.77, 2.04], [5.77, 1.923, 2.04], [1.923, 7.693, 3.4], [1.923, 3.846, 3.4], [5.77, 7.693, 3.4], [5.77, 3.846, 3.4], [3.846, 3.846, 4.76], [3.846, 0.0, 4.76], [0.0, 3.846, 4.76], [0.0, 0.0, 4.76], [3.826, 5.777, 6.193], [3.706, 1.916, 6.078], [7.677, 5.775, 6.097], [7.987, 1.925, 6.079], [5.852, 1.682, 7.026], [5.805, 5.754, 7.485], [1.677, 3.71, 8.633], [1.842, 5.847, 7.509], [0.042, 1.983, 8.451], [5.794, 3.596, 8.619], [3.579, 2.117, 8.409], [5.82, 0.125, 8.927], [1.665, 0.133, 8.949], [3.862, 5.999, 10.108], [6.12, 5.578, 9.913], [1.562, 5.612, 10.027], [3.758, 0.529, 10.095], [3.815, 3.755, 10.118], [1.726, 2.172, 10.561], [5.87, 2.146, 10.544], [-0.051, 3.792, 10.691], [-0.079, 7.791, 10.526], [3.763, 5.866, 12.369], [-0.071, 5.71, 12.276], [3.787, 2.0, 12.35], [-0.065, 2.01, 12.474], [1.846, 0.099, 12.433], [5.612, 3.915, 12.511], [5.699, 7.767, 12.434], [1.937, 3.908, 12.547], [-0.077, 3.918, 14.329], [-0.074, 7.736, 14.266], [3.782, 3.913, 14.32], [3.777, 7.767, 14.272], [5.705, 5.848, 14.264], [5.689, 1.975, 14.303], [1.838, 5.852, 14.284], [1.867, 1.973, 14.314], [5.69, 3.915, 16.219], [5.707, 7.754, 16.206], [1.86, 3.918, 16.198], [1.843, 7.753, 16.218], [-0.083, 5.857, 16.203], [-0.08, 1.964, 16.205], [3.782, 5.859, 16.208], [3.784, 1.971, 16.229], [-0.061, 3.91, 18.069], [-0.07, 7.757, 18.151], [3.767, 3.915, 18.093], [3.78, 7.756, 18.155], [5.698, 5.854, 18.144], [5.701, 1.968, 18.148], [1.853, 5.841, 18.11], [1.852, 1.982, 18.11], [5.806, 3.912, 19.843], [5.657, 7.758, 19.986], [1.75, 3.912, 19.927], [1.909, 7.757, 19.936], [-0.036, 5.81, 20.061], [-0.031, 2.016, 20.058], [3.721, 5.74, 20.079], [3.721, 2.085, 20.078]]}, "structure_relaxed_in_r2scan": {"lattice_angstrom": [[7.693, 0.0, 0.0], [0.0, 7.693, 0.0], [-0.167, 0.058, 36.404]], "species": ["Si", "Rh", "Rh", "Rh", "Rh", "Rh", "Rh", "Rh", "Si", "Si", "Si", "Si", "Si", "Si", "Rh", "Rh", "Rh", "Rh", "Si", "Si", "Si", "Si", "Si", "Si", "Si", "Si", "Si", "Si", "Si", "Si", "Si", "Si", "Si", "Si", "Si", "Si", "Si", "Si", "Si", "Si", "Si", "Si", "Si", "Si", "Si", "Si", "Si", "Si", "Si", "Si", "Si", "Si", "Si", "Si", "Si", "Si", "Si", "Si", "Si", "Si", "Si", "Si", "Si", "Si", "Si", "Si", "Si", "Si", "Si", "Si", "Si", "Si", "Si", "Si", "Si", "Rh", "Si", "Si", "Si", "Si", "Si", "Rh", "Rh", "Rh", "Rh", "Rh", "Rh", "Si", "Rh", "Rh", "Rh", "Rh", "Rh", "Ti", "Ti", "Ti", "Ti", "Rh", "Rh", "Rh", "Rh", "Rh", "Rh", "Rh", "Rh", "Ti", "Ti", "Ti", "Ti", "Rh", "Rh", "Rh", "Rh", "Rh", "Rh", "Rh", "Rh", "Rh", "Rh", "Rh", "Rh", "Ti", "Ti", "Ti", "Ti", "Rh", "Rh", "Rh", "Rh"], "cartesian_positions_angstrom": [[3.803, 3.85, -14.746], [7.638, 0.002, -14.542], [7.656, 3.847, -14.453], [3.793, 0.001, -14.542], [5.595, 5.582, -14.254], [5.594, 2.11, -14.249], [2.027, 2.119, -14.219], [2.021, 5.583, -14.219], [5.819, -0.002, -13.128], [1.688, 0.003, -13.054], [6.25, 3.848, -12.541], [3.799, 6.172, -12.68], [3.798, 1.513, -12.675], [1.333, 3.849, -12.485], [7.659, 1.839, -12.397], [7.657, 5.857, -12.396], [3.767, 3.842, -12.13], [4.566, 7.689, -11.006], [-0.708, 0.002, -10.952], [3.854, 5.417, -10.286], [3.857, 2.269, -10.283], [0.015, 2.548, -10.154], [0.014, 5.144, -10.155], [5.773, 1.995, -8.882], [5.771, 5.699, -8.885], [1.944, 2.006, -8.894], [1.944, 5.686, -8.896], [5.747, 7.693, -7.549], [1.924, 7.692, -7.594], [1.964, 3.847, -7.428], [5.74, 3.848, -7.402], [3.846, 3.846, -6.064], [3.827, -0.0, -6.163], [0.008, 3.846, -6.105], [0.002, -0.0, -6.174], [3.846, 5.77, -4.76], [3.846, 1.923, -4.76], [0.0, 5.77, -4.76], [0.0, 1.923, -4.76], [5.77, 1.923, -3.4], [5.77, 5.77, -3.4], [1.923, 1.923, -3.4], [1.923, 5.77, -3.4], [5.77, 3.846, -2.04], [5.77, 7.693, -2.04], [1.923, 3.846, -2.04], [1.923, 7.693, -2.04], [0.0, 0.0, -0.68], [0.0, 3.846, -0.68], [3.846, 0.0, -0.68], [3.846, 3.846, -0.68], [0.0, 1.923, 0.68], [0.0, 5.77, 0.68], [3.846, 1.923, 0.68], [3.846, 5.77, 0.68], [1.923, 5.77, 2.04], [1.923, 1.923, 2.04], [5.77, 5.77, 2.04], [5.77, 1.923, 2.04], [1.923, 7.693, 3.4], [1.923, 3.846, 3.4], [5.77, 7.693, 3.4], [5.77, 3.846, 3.4], [3.846, 3.846, 4.76], [3.846, 0.0, 4.76], [0.0, 3.846, 4.76], [0.0, 0.0, 4.76], [3.811, 5.782, 6.174], [3.84, 1.906, 6.152], [7.651, 5.78, 6.07], [7.898, 1.92, 6.053], [5.906, 1.74, 7.254], [5.792, 5.793, 7.462], [1.567, 3.85, 8.712], [1.808, 5.822, 7.465], [0.34, 1.909, 8.395], [5.479, 3.682, 8.51], [2.936, 1.909, 8.357], [5.716, 0.067, 9.002], [1.59, -0.042, 8.977], [3.908, 5.934, 10.241], [6.12, 5.501, 9.9], [1.56, 5.615, 10.201], [3.641, 0.47, 10.124], [3.653, 3.663, 9.992], [1.629, 2.13, 10.683], [5.843, 2.153, 10.344], [-0.118, 3.772, 10.744], [-0.145, 7.756, 10.532], [3.585, 5.832, 12.455], [-0.204, 5.746, 12.323], [3.72, 2.008, 12.349], [-0.267, 1.978, 12.483], [1.718, 0.12, 12.519], [5.502, 3.905, 12.54], [5.556, 7.792, 12.47], [1.795, 3.902, 12.627], [-0.22, 3.907, 14.326], [-0.217, 7.733, 14.306], [3.648, 3.907, 14.346], [3.643, 7.769, 14.293], [5.563, 5.847, 14.265], [5.55, 1.973, 14.335], [1.68, 5.848, 14.342], [1.732, 1.973, 14.3], [5.56, 3.911, 16.227], [5.565, 7.75, 16.237], [1.713, 3.912, 16.224], [1.702, 7.752, 16.232], [-0.226, 5.848, 16.218], [-0.203, 1.96, 16.213], [3.647, 5.852, 16.226], [3.631, 1.968, 16.238], [-0.205, 3.902, 18.093], [-0.21, 7.75, 18.163], [3.643, 3.908, 18.11], [3.639, 7.756, 18.144], [5.565, 5.837, 18.15], [5.566, 1.974, 18.152], [1.71, 5.837, 18.136], [1.706, 1.971, 18.148], [5.661, 3.904, 19.857], [5.531, 7.754, 19.948], [1.625, 3.908, 19.857], [1.717, 7.749, 19.958], [-0.205, 5.794, 20.088], [-0.2, 2.016, 20.09], [3.627, 5.75, 20.057], [3.629, 2.062, 20.058]]}}], "notes_on_the_results": {"notes": ["the chemical potentials given are in the middle of the range that the two crystals allow; the search could add or remove atoms at those, as if from a reservoir, and the interface energy includes what that gained; had the two crystals been their only source, with pure elements left over, the same cells would give about −0.4 J/m², or less if those elements reacted in turn", "in all of its cells the two crystals have mixed, so the interface isn't abrupt: the barrier there is that of the mixed layer found, and not of the contact's own crystal and face, and the interface energy includes the heat of that reaction, as far as this thin cell and short search let it go"]}, "run_times": ["structure search with the learned potential PET-MAD, 3 runs (113 to 161 atoms): 576 to 980 s each on 16 vCPUs (AMD EPYC, Intel Xeon).", "r²SCAN relaxation in our DFT code, 2 runs (129 to 161 atoms): 219 to 349 s each on 16 vCPUs (AMD EPYC).", "r²SCAN single point in our DFT code (161 atoms): 843 s on 16 vCPUs (AMD EPYC).", "r²SCAN single point in our DFT code (129 atoms): 144 s on 16 vCPUs (AMD EPYC)."]}